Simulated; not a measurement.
{"formula": "V3Fe2", "space_group": "P4/mmm", "property": "optical response and colour of a metal", "method": {"name": "r²SCAN", "program": "dft", "known_error": "In our tests on 21 metals, its reflectance near 633 nm missed the measured one by 4 percentage points in the median, but by 19 to 28 in copper, TiN and AuAl₂, and in an earlier test by 38 in VN."}, "notes": ["The spectrum is that of independent particles, without local fields or spin–orbit coupling. The free electrons' damping isn't calculated, but taken as 0.1 eV. The transitions between bands are smeared by 0.1 eV, and their lifetimes, which would smooth peaks and dips, are left out.", "A reflectance is a flat surface's at normal incidence, and the colour is that of its mirror reflection in daylight. They and ε are means over polarisations. The film is free-standing and has that mean ε, and the sunlight is AM1.5G. The sphere is far smaller than the wavelength, and a value for a range is a mean over photon energy. The dip is the lowest clear local minimum from 390 to 750 nm, and its place is only rough.", "These are the figures of the magnetic order that is given, and can change much with that order. The plasma energy and colour can be far off if the moments are false.", "The lowest plasmon is taken as the first energy at which ε₁ rises through zero with an ε₂ under 2, or under 5 if that zero is sharp. The strongest peak of energy loss can lie far higher. Over 8 eV ε₁ often grazes zero, so the plasmon can be many eV wide, and another zero could have counted. Its energy hasn't been tested against measurement.", "The remaining notes are on the crystal's structure and ground state.", "r²SCAN puts the magnetic metals Cr, Fe and Co too low in energy beside many of their compounds, so one that has been made can seem unstable, most of all where that element is among its competing phases.", "r²SCAN can give a metal moments that are too large, or that the real one lacks, and can choose the wrong order."], "structure": {"cell": {"a": 2.94, "c": 14.742}, "sites": [["V", "1a", 0, 0, 0], ["V", "1d", 0.5, 0.5, 0.5], ["V", "2g", 0, 0, 0.1998], ["V", "2g", 0, 0, 0.3981], ["Fe", "2h", 0.5, 0.5, 0.1009], ["Fe", "2h", 0.5, 0.5, 0.2996]], "relaxed_in": "r²SCAN", "starting_structure": "a calculated one from the Alexandria database"}, "values": {"unscreened_plasma_energy_of_free_electrons_eV": 4.34, "least_unscreened_plasma_energy_over_polarisations_eV": 3.33, "polarisation_of_plasmon_and_onset": "across c", "lowest_plasmon_eV": 15.97, "interband_onset_eV": null, "reflectance_percent": {"450 nm": 53, "550 nm": 51, "633 nm": 54, "650 nm": 54}, "permittivity_at_633_nm": {"ε1": 2.0, "ε2": 22}, "dip_in_reflectance": {"wavelength_nm": 520, "reflectance_percent": 50}, "interband_ε2": {"0.5 eV": 86, "0.75 eV": 53, "1 eV": 37, "1.25 eV": 32, "1.5 eV": 27, "2 eV": 21, "3 eV": 23, "5 eV": 9.1}, "colour_CIELAB": {"L*": 77, "a*": 3, "b*": -1, "C*": 3}, "sunlight_absorbed_by_an_opaque_piece_percent": 40, "daylight_through_a_10_nm_film_percent": 22, "width_of_hyperbolic_range_eV": 0.0, "absorption_of_a_small_sphere_in_water_um2_per_um3": {"400 to 700 nm": 11, "700 to 1350 nm": 4.9}, "mean_interband_ε2_from_800_to_2500_nm": 43}, "ground_state": {"method": "r²SCAN", "program": "dft", "energy_above_hull_meV_per_atom": 34, "magnetic_order": "ferrimagnetic"}, "notes_on_the_results": {"notes": ["The free electrons' plasma energy is 4.34 eV (4.8 across c and 3.3 along c). The plasmon is given for light polarised across c, where the crystal conducts best. That polarisation's ε₁ first rises through zero at 1.83 eV, but with an ε₂ of 23 that is too damped to count as a plasmon. The lowest zero that is sharp, or has little loss, is the plasmon at 15.97 eV.", "Up to 8 eV, the mean ε₂ of the transitions between bands has local peaks of 25 at 3.4 eV and 5.0 at 7.2 eV. For light polarised across c, the ε₂ of the transitions between bands is already over 1 at 0.3 eV, the lowest energy that is looked at, so no onset is given. A clear window, in which it stays under 1 just above the plasmon, is looked for only where the plasmon lies under 5 eV.", "At 633 nm, depending on the polarisation, it reflects 55% across c and 52% along c, a contrast of 3 points.", "The absorption of a small sphere of it in water has no strong, clear peak between 0.5 and 5 eV, but rises to 46 μm² per μm³ by 5 eV. The sphere's plasmon needs ε₁ near −3.5 and a small ε₂.", "From 1.65 eV to 1.83 eV, ε₁ is negative for one polarisation and positive for another. But to count as hyperbolic it has to be larger in size than ε₂ in both, and no such range is 0.05 eV wide. Within that stretch it comes nearest at 1.70 eV, where ε is −1.6 + 24i across c and 1.3 + 21i along c."]}, "run_times": {"this_property": ["r²SCAN single point with independent-particle optics (10 atoms, 676 k-points, 338-point k-mesh for the optics, 167 bands, k·p interpolation between the k-points, spin-polarised): 4.5 min on 4 vCPUs (Intel Xeon)."]}}